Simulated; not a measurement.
{"formula": "ZrNbCu2Si4", "space_group": "P4mm", "property": "electric field gradients and quadrupole couplings", "method": {"name": "r²SCAN", "program": "dft", "known_error": "In our tests on 74 crystals, 83 quadrupole couplings of various elements lay typically 10% from the measured ones, and within 25% four times in five, though small ones can be far off."}, "notes": ["The gradients are for atoms at rest. Vzz is the tensor's principal value of largest size. A coupling is the size of eQVzz/h, for the isotope's tabulated quadrupole moment Q (Stone, IAEA, INDC(NDS)-0833, 2021). A site's number counts its element's sites in the structure's order."], "caution": "Some of these results are doubtful; see the notes after them.", "values": {"sites": {"Zr": {"Vzz_1e21_V_per_m2": 1.5, "asymmetry": 0.0, "isotope": "91Zr", "quadrupole_coupling_size_MHz": 6.37, "highest_NQR_line_MHz": 1.91}, "Nb": {"Vzz_1e21_V_per_m2": -3.15, "asymmetry": 0.0, "isotope": "93Nb", "quadrupole_coupling_size_MHz": 24.4, "highest_NQR_line_MHz": 4.06}, "Cu": {"Vzz_1e21_V_per_m2": 1.38, "asymmetry": 0.09, "Vzz_axis": "along c", "isotope": "63Cu", "quadrupole_coupling_size_MHz": 7.32, "highest_NQR_line_MHz": 3.67}, "Si1": {"Vzz_1e21_V_per_m2": 2.97, "asymmetry": 0.0}, "Si2": {"Vzz_1e21_V_per_m2": 4.28, "asymmetry": 0.0}, "Si3": {"Vzz_1e21_V_per_m2": -4.19, "asymmetry": 0.08}}}, "structure": {"cell": {"a": 3.624, "c": 8.951}, "sites": [["Zr", "1a", 0, 0, 0], ["Nb", "1b", 0.5, 0.5, 0.4623], ["Cu", "2c", 0.5, 0, 0.7258], ["Si", "1a", 0, 0, 0.5509], ["Si", "1b", 0.5, 0.5, 0.8991], ["Si", "2c", 0.5, 0, 0.2392]], "relaxed_in": "r²SCAN", "starting_structure": "a calculated one from the Open Quantum Materials Database"}, "ground_state": {"method": "r²SCAN", "program": "dft", "energy_above_hull_meV_per_atom": 19, "magnetic_order": "none"}, "notes_on_the_results": {"notes": ["By Löwdin's projections, Cu's d orbitals hold 9.69 electrons, and dxy + dx²−y² − (dxz + dyz)/2 − dz² is +0.03, with z along the axis of Vzz. These counts move charge from anions to cations, so they compare only between sites with like neighbours, and to about 0.03 electron. A positive imbalance makes Vzz more positive, but uneven p orbitals, which aren't counted, often outweigh it.", "At Zr, Nb, Si1, Si2 and Si3, a coarser mesh of k-points may change the gradient by up to a quarter, or by 0.04 × 10²¹ V/m² where it is small."]}, "run_times": {"this_property": ["r²SCAN single point with electric field gradients (8 atoms, 3,380 k-points): 17 s on 16 vCPUs (AMD EPYC).", "r²SCAN single point with electric field gradients (8 atoms, 1,568 k-points): 30 s on 4 vCPUs (AMD EPYC).", "r²SCAN single point (8 atoms, 726 k-points): 20 s on 4 vCPUs (AMD EPYC).", "Together these used 7.9 vCPU-minutes."]}}